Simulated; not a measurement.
{"formula": "Sr2Zn4SnSi3", "space_group": "P-4m2", "property": "orbital make-up of the electronic states", "method": {"name": "r²SCAN, with Löwdin's projections of the states", "program": "our DFT code", "known_error": "In our tests on 61 crystals, our DFT code and VASP agreed within 0.05 eV on a centre and 1 point on a share nine times in ten, but another choice of orbitals often changes a share by 10 to 60% of itself, and typically moves a centre by 0.1 eV, or by 0.3 for an early metal's d and 0.7 for a metal's p."}, "notes": ["Our DFT code projects the states on free atoms' orbitals, made orthogonal by Löwdin's method, and our own script averages over energy, so counts and shares are approximate.", "A shell's centre is the mean energy of the middle 80% of its filled states, over all its element's atoms, and its marks are the means around their 10% and 90% points. Its count includes its share of the bonds, so a formally empty shell has one too.", "In our tests against measurement (in arXiv:1505.05245 and arXiv:2007.11150), r²SCAN put the d states of Zn and Cd 1.6 to 3.2 eV too high.", "Energies are from the Fermi level, and states are counted down to −17 eV. A shell may have gaps between its marks, so its centre is a mean and needn't be a level. Weight in a distant band can pull a mark far out, and the centre too.", "Densities of states are of both spins, and are converged to about 5%, except beside narrow peaks and in dips. Those at the Fermi level are averaged over about 0.1 eV, so beside a steep edge they take in its tail.", "The rest of the states lies in shells that aren't named, such as most elements' outer s, or in no orbital, as between the atoms. Most metals' empty p shells aren't projected on, so their neighbours' counts and shares take in part of that weight.", "The empty d shell of Sr is projected on for the shares, and not for the counts.", "The d shell of Sr is wide enough to take in part of the neighbours' states, so its weight at the Fermi level can be too high.", "These states are calculated without spin–orbit coupling, which would split Sn 5p."], "structure": {"cell": {"a": 4.371, "c": 10.637}, "sites": [["Sr", "2g", 0, 0.5, 0.238], ["Zn", "1a", 0, 0, 0], ["Zn", "1b", 0.5, 0.5, 0], ["Zn", "2g", 0, 0.5, 0.6456], ["Sn", "1c", 0.5, 0.5, 0.5], ["Si", "1d", 0, 0, 0.5], ["Si", "2g", 0, 0.5, 0.8727]], "relaxed_in": "r²SCAN", "starting_structure": "a calculated one from the Alexandria database"}, "values": {"filled_shells": {"Zn 3d": {"electrons_per_atom": 10.0, "centre_eV": -7.94, "lower_mark_eV": -8.3, "upper_mark_eV": -7.5}, "Sn 5s": {"electrons_per_atom": 1.6, "centre_eV": -7.71, "lower_mark_eV": -10.7, "upper_mark_eV": -2.6}, "Sn 5p": {"electrons_per_atom": 3.4, "centre_eV": -3.52, "lower_mark_eV": -8.2, "upper_mark_eV": -1.0}, "Si 3p": {"electrons_per_atom": 3.9, "centre_eV": -2.98, "lower_mark_eV": -6.6, "upper_mark_eV": -0.9}}, "states_at_the_fermi_level_per_eV_per_atom": 0.16, "mean_states_per_eV_per_atom_in_ranges_from_the_fermi_level": {"−1.5 to 0 eV": 0.28, "−0.3 to 0 eV": 0.1, "0 to 0.3 eV": 0.18, "0 to 1.5 eV": 0.29}, "shares_at_the_fermi_level_percent": {"Si 3p": 45, "Sn 5p": 17, "Sr 4d": 12, "Sn 5s": 2, "Zn 3d": 2, "the rest": 23}, "states_at_the_fermi_level_per_eV_per_atom_of_its_element": {"Sr 4d": 0.093, "Zn 3d": 0.008, "Sn 5s": 0.038, "Sn 5p": 0.26, "Si 3p": 0.24}}, "ground_state": {"method": "r²SCAN", "program": "our DFT code", "energy_above_hull_meV_per_atom": 50, "magnetic_order": "none"}, "notes_on_the_results": {"notes": ["Within 1.5 eV of the Fermi level the density of states, per eV and atom and averaged over about 0.1 eV, is highest (0.59) at +1.45 eV. Within 1.5 eV of the Fermi level it is lowest (0.10) at −0.20 eV."]}, "run_times": {"this_property": ["Our DFT code, r²SCAN single point with density of states, 2 runs (10 atoms, 256 k-points, 1,575-point k-mesh for the density of states): 21 to 26 s each on 16 vCPUs (AMD EPYC).", "Of these, the runs added for the analysis of the shells (methods run: r²SCAN) used 6.9 vCPU-minutes.", "Of these, the runs added for the analysis of the Fermi level (methods run: r²SCAN) used 5.6 vCPU-minutes.", "A calculation may also rest on runs that weren't added for it."]}}